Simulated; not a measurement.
{"formula": "BaPdAuSb2", "space_group": "P2_1/m", "property": "Bader charges", "method": {"name": "r²SCAN+rVV10, with Bader's analysis of the density", "program": "our DFT code", "known_error": "In our tests on over 100 crystals, our DFT code's and VASP's mean charges of an element differed by 0.01 e in the median, and by about 0.3 e at most, in perchlorates, where our DFT code's match a calculation with all the electrons."}, "notes": ["A Bader charge is not an oxidation state: in a salt it's usually smaller, and in an alloy it also counts how the atoms share the space.", "Our own script averages the atoms' charges, and gives any maximum of the density on a bond between two like atoms of a non-metal or metalloid to those atoms.", "Electrons between the atoms, as in an electride, count as an atom's unless the density has a maximum there.", "The values leave out spin–orbit coupling."], "values": {"mean_charges_e": {"Ba": 1.3, "Pd": -0.68, "Au": -0.62, "Sb": 0.0}, "mean_basin_volumes_Å3": {"Ba": 26.0, "Pd": 22.3, "Au": 24.8, "Sb": 26.0}}, "structure": {"cell": {"a": 4.83, "b": 4.801, "c": 10.79, "beta": 90.79}, "sites": [["Ba", "2e", 0.2444, 0.25, 0.247], ["Pd", "2e", 0.2514, 0.25, 0.6163], ["Au", "2e", 0.7832, 0.25, 0.0002], ["Sb", "2e", 0.2772, 0.25, 0.864], ["Sb", "2e", 0.7484, 0.25, 0.5004]], "relaxed_in": "r²SCAN+rVV10", "starting_structure": "a calculated one, made by putting other elements into a structure from the Materials Project or the Crystallography Open Database and relaxing it with the learned potential PET-OMat"}, "ground_state": {"method": "r²SCAN+rVV10", "program": "our DFT code", "energy_above_hull_meV_per_atom": 15, "magnetic_order": "none"}, "run_times": {"this_property": ["Our DFT code, r²SCAN+rVV10 single point with Bader charges (10 atoms, 360 k-points): 22 s on 16 vCPUs (AMD EPYC)."]}}